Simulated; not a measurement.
{"step": "Ru(CO)5* + O* → Ru(CO)4* + CO2*", "covered_by": "O*, 8 in the cell, or 5.0 a nm²", "face": "Ru(0001)", "about": "Part of a network of reactions for the thermal atomic layer deposition of Ru on itself. The slab was cut from the crystal at rev-vdW-DF2's lattice (a = 2.711, c = 4.276 Å), and is 6.4 Å thick, with its lowest 50% of atoms held. In rev-vdW-DF2's tests of this slab with Cl, CO and an adatom, a finer k-mesh than the energies' moved an energy of adsorption by up to 0.01 eV (0.5%), a wider cell (where the site was the same) by 0.01 eV (0.6%), and more held layers by 0.07 eV (3.3%), where the percentages are of those energies' mean size.", "method": "Plane-wave PAW DFT in our DFT code. rev-vdW-DF2 made the structures and vibrations, from starts that learned potentials proposed, and r²SCAN+rVV10, optB88-vdW and RPBE are single points on those structures. optB88-vdW is close kin to rev-vdW-DF2, so their agreement shows little. RPBE has no dispersion, so it binds large fragments too weakly, to the slab and to each other. A star marks what is adsorbed. Energies are electronic, with no zero-point energy unless they say so. PET-MAD ran with D3 dispersion. The slab is Ru100, with its lowest 50 atoms held, in a cell of 1.59 nm² by 25 Å, with a dipole correction. Its k-mesh is 2×2 shifted for structures and 3×3 shifted for energies, which are extrapolated from a Gaussian smearing of 0.2 eV. Each energy had a search for lower electronic states. rev-vdW-DF2's also tested for a magnet, and the other methods have spin only where it found one. In a bond or a structure the slab's atoms are marked (s) and the layer's (l), and z is from the slab's highest atom under the layer alone. Atoms count as bonded within 1.22 times the sum of their covalent radii plus 0.1 Å, and hollows of different stacking aren't told apart. Wavenumbers are with the slab held still, so by the reduced mass the stretch of a bond to one of its atoms is too low, by up to about half where that atom is much the lighter. The layer is held still too, so the stretch of a heavy atom's bond to one of its light atoms can be several times too low. The layer's copies are spectators, and whatever the equation names is added to them. Every structure has that same count, which stay whole on the slab but are arranged anew, and its energy is taken against the layer alone, as its own search arranged it, which needn't be the lowest way. What is added can squeeze the spectators into the rest of a small cell, which can cost more than on a wide face at this coverage. Only a metal atom that is added, bare or in a complex, may bond to spectators, and not if one of its ligands is their like. Any other bond to one counts as another species, and so as another step. Whether such a layer would form, or last at a process's temperature, isn't tested here. Each reactant and product is at its lowest found, in a cell of its own with the whole layer. But Ru(CO)5* was sought by landing the free molecule, so a lower form may lie behind a barrier. A path may pass through such a form, and the values still count from the given one.", "the_layer_alone_in_rev-vdW-DF2": {"copies_by_their_bonds": {"O to 3 Ru": 8}}, "search": "The learned potential PET-MAD began 36 scans and 80 guesses with the bonds half made, tried tops in 48 further arrangements of the spectators, and refined the lowest. Another search began from a low pose of Ru(CO)5* that DFT had relaxed. DFT tried only the lowest few paths, and a lower one may exist. Moves between sites, of the spectators too, are taken to be faster than the step.", "known_errors": ["Against 15 barriers of small molecules on Ru, Rh, Ir and NiAl, derived from measurements (three are those of functionals that match molecular beams, one of them RPBE), the mean absolute error was 0.41 eV (46% of the mean size) in rev-vdW-DF2, 0.50 (55%) in r²SCAN+rVV10, 0.35 (39%) in optB88-vdW and 0.16 (18%) in RPBE. On average rev-vdW-DF2 put the 7 from the gas 0.56 eV (77%) too low, the 5 splittings on the surface 0.29 eV (31%) too low and the 3 recombinations 0.28 eV (22%) too high. In rev-vdW-DF2, 29 differences between them of over 0.2 eV (0.87 on average) were 58% off, and 86% had the right sign. So rev-vdW-DF2 missed our pass mark (0.2 eV and 25%, with differences under 50% off and 85% right in sign). RPBE met it. Trends between faces are barely tested. No measured case had a halogen, a precursor or a large ligand, or was on Mo or a silicide.", "In all 26 whole reactions that were checked against tabulated enthalpies (of metal halides, carbonyls and RuO₄), all four methods put the way from the gaseous precursor to the film too far uphill, by a mean 1.6 to 1.9 eV a molecule (47% to 57% of the mean size). Their spread doesn't show this error, and how it's shared among the steps is unknown.", "That check is of clean faces. Among spectators only two values were checked, water's binding among O on Ru and CO's barrier to burning among O on Rh (with 0.44 of a layer, against the measured 0.5), and the mean absolute error was 0.18 eV (20% of the mean size) in rev-vdW-DF2, 0.33 (37%) in r²SCAN+rVV10, 0.18 (21%) in optB88-vdW and 0.27 (30%) in RPBE. These are too few for a pass.", "A lower arrangement may exist. A fragment that is no step's reactant has seldom had such a start.", "Of 161 random states and tops on covered faces, a search twice as long from another seed found one lower by over 0.1 eV for 29 (18%), by 1.12 eV at most, and only a higher one for 25. It found one for 1 of the 2 that had none.", "In 14 random cases with no spin in the narrower cells, VASP's r²SCAN+rVV10 gave the saddles' heights over their two ends within 0.008 eV of this program's on average (1.0% of their mean size), and 0.04 eV at worst."], "outcome": "The top is a saddle that was converged on DFT's forces, with a negative curvature along its mode. DFT relaxations from its two sides gave the structures before and after it. Those could stop at 0.05 eV/Å, so either may be a shelf and no true minimum.", "top_above_the_reactants_eV": {"covered": {"rev-vdW-DF2": 2.33, "r²SCAN+rVV10": 2.68, "optB88-vdW": 2.2, "RPBE": 1.93, "range": "0.75 eV, 33% of their mean size (0.48 eV without RPBE)"}}, "rates": {"about": "By transition-state theory, at kT/h over the highest in free energy of the top and the two sides, with no tunnelling, diffusion or count of equivalent paths. Where two fragments meet, a constant is per site, and is to be multiplied by both coverages. The adsorbate's atoms vibrate harmonically on a rigid slab, with imaginary modes and those under 50 cm⁻¹ raised to that, which understates the entropy of what is loosely bound. They leave out the layer's own vibrations and the entropy of its arrangements. The products apart have no energy here, so no rise to them is counted.", "°C": [200, 300, 400], "forward": {"rev-vdW-DF2_zero_point_change_to_the_top_eV": 0.01, "rev-vdW-DF2_prefactor_over_the_top_at_300_°C_per_s": "4.2e+13", "log10_rate_constant_per_s": {"rev-vdW-DF2": [-11.3, -6.9, -3.8], "r²SCAN+rVV10": [-15.0, -10.0, -6.4], "optB88-vdW": [-9.9, -5.7, -2.8], "RPBE": [-7.1, -3.4, -0.9], "range": [7.9, 6.6, 5.5], "range_without_RPBE": [5.1, 4.3, 3.6]}}}, "in_rev-vdW-DF2": {"apart": {"Ru(CO)5*": "Ru to 3 Ru; C to 2 Ru (×2); C to 1 Ru (×2); O to 1 Ru", "O*": "O to 3 Ru", "Ru(CO)4*": "Ru to 3 Ru; C to 3 Ru (×2); O to 1 Ru"}, "along_the_path": {"before": {"eV_against_the_top_on_the_structures_mesh": -1.12, "parting_Ru1–C2_Å": 2.19, "forming_C2–O12_Å": 2.95, "bonded": "Ru to 3 Ru; C to 3 Ru (×2); O to 1 Ru (×2); O to 3 Ru"}, "top": {"eV_against_the_top_on_the_structures_mesh": 0.0, "parting_Ru1–C2_Å": 2.15, "forming_C2–O12_Å": 1.78, "bonded": "Ru to 3 Ru; C to 2 Ru; O to 1 Ru (×2); C to 3 Ru; O to 2 Ru"}, "after": {"eV_against_the_top_on_the_structures_mesh": -0.91, "parting_Ru1–C2_Å": 3.26, "forming_C2–O12_Å": 1.29, "bonded": "Ru to 3 Ru; C to 3 Ru (×2); O to 1 Ru (×3)"}}, "at_the_top": {"bonds_to_the_slab_Å": {"Ru1–Ru(s)": [2.8, 2.83, 2.85], "C2–Ru(s)": [2.11, 2.44], "O3–Ru(s)": [2.21], "C4–Ru(s)": [2.17, 2.22, 2.32], "O5–Ru(s)": [2.15], "O12–Ru(s)": [2.04, 2.13]}, "own_bonds_Å": {"Ru1–C2": 2.15, "C2–O3": 1.23, "Ru1–C4": 2.06, "C4–O5": 1.24, "Ru1–C6": 1.95, "C6–O7": 1.15, "Ru1–C8": 1.97, "C8–O9": 1.15, "Ru1–C10": 1.93, "C10–O11": 1.14, "C2–O12": 1.78}, "bader_charge_e": -1.31, "bader_charges_e": {"Ru1": 0.75, "C2": 0.76, "O3": -1.1, "C4": 0.42, "O5": -1.04, "C6": 0.95, "O7": -1.09, "C8": 0.96, "O9": -1.07, "C10": 1.01, "O11": -1.07, "O12": -0.79}, "work_function_eV": {"the_layer_alone": 5.69, "with_it": 5.61}, "wavenumbers_cm-1": "452i 37 51 57 71 83 90 96 103 130 141 165 267 288 292 308 332 351 368 389 390 413 423 431 444 460 491 515 521 539 563 1462 1496 2008 2031 2067", "to_the_nearest_spectators_Å": ["O9–O(l) 2.82", "O5–O(l) 3.31", "O5–O(l) 3.35"], "structure_Å": "Ru1 0.00 0.00 2.35; C2 -0.96 -1.86 1.82; O3 -0.61 -3.01 2.07; C4 -1.58 1.05 1.55; O5 -2.61 1.58 2.00; C6 1.01 1.59 2.85; O7 1.58 2.47 3.31; C8 1.52 -1.13 2.90; O9 2.32 -1.75 3.43; C10 -0.94 -0.08 4.03; O11 -1.52 -0.13 5.02; O12 -2.71 -1.79 1.50; Ru(s) -1.49 -0.75 0.10; Ru(s) 1.20 -0.73 -0.11; Ru(s) -0.18 1.55 -0.03; Ru(s) -0.17 -3.16 -0.09; Ru(s) -2.92 1.64 -0.12; Ru(s) -2.90 -3.04 -0.11; O(l) 3.85 -2.41 1.16; O(l) -2.90 4.77 1.17; O(l) -5.52 0.13 1.19"}}, "notes": ["Some of the clean face's values are from a cell of another width.", "The clean face's top is no saddle."], "doubts": ["Some of these results are doubtful; see the notes after them."], "notes_on_the_results": {"doubts": ["Ru(CO)5* has a ligand that touches its Ru only by another atom than the usual C, which is 2.72 Å away.", "Ru(CO)5* has a ligand that touches its Ru only by another atom than the usual C, which is 2.76 Å away.", "In rev-vdW-DF2 1 of 6 starts of Ru(CO)5* didn't stay as they were. The lowest of those became Ru(CO)4* + CO*, 0.42 eV above the given state, which may be short-lived.", "Ru(CO)5* on the clean face has a ligand that touches its Ru only by another atom than the usual C, which is 2.73 Å away.", "Ru(CO)5* on the clean face has a ligand that touches its Ru only by another atom than the usual C, which is 2.76 Å away.", "In rev-vdW-DF2 2 of 4 starts of Ru(CO)5* on the clean face didn't stay as they were. The lowest of those became Ru(CO)3* + 2 CO*, 0.07 eV above the given state, which may be short-lived.", "On PET-MAD 85 of 112 starts of Ru(CO)5* on the clean face broke up, so it may split as it lands. Its state is only the lowest that stayed whole.", "Ru(CO)4* has a ligand that touches its Ru only by another atom than the usual C, which is 2.75 Å away.", "Ru(CO)4* on the clean face has a ligand that touches its Ru only by another atom than the usual C, which is 2.64 Å away.", "In rev-vdW-DF2 1 of 5 starts of Ru(CO)4* on the clean face didn't stay as they were. The lowest of those became Ru(CO)3* + CO*, 0.22 eV above the given state, which may be short-lived.", "On PET-MAD 18 of 112 starts of Ru(CO)4* on the clean face broke up, so it may split as it lands. Its state is only the lowest that stayed whole."]}, "run_times": ["a search for a fragment's layers with the learned potential PET-MAD (137 atoms): 3,325 s on 16 vCPUs (AMD EPYC).", "anneals by molecular dynamics, and relaxations with a learned potential, and not DFT (108 atoms): 91 s on one shared H100.", "relaxations with a learned potential, and not DFT (108 atoms): 1 s on one shared H100.", "rev-vdW-DF2 relaxation of a slab in our DFT code, 4 runs (108 atoms): 76 to 169 s each on 16 vCPUs (AMD EPYC).", "rev-vdW-DF2 single point on a slab in our DFT code, with a search for lower electronic states, 4 runs (108 to 120 atoms): 48 to 1,261 s each on 16 vCPUs (AMD EPYC, Intel Xeon).", "a search for a fragment's poses with the learned potential PET-MAD (111 atoms): 2,005 s on 16 vCPUs (AMD EPYC).", "a search for a step's saddles with the learned potential PET-MAD, 3 runs (112 to 120 atoms): 2,850 to 5,142 s each on 16 vCPUs (AMD EPYC, Intel Xeon).", "a search for a fragment's poses among spectators with the learned potential PET-MAD (119 atoms): 1,192 s on 16 vCPUs (AMD EPYC).", "rev-vdW-DF2 search for a saddle and its ends in our DFT code, with the learned potential PET-MAD choosing the steps, 2 runs (120 atoms): 2,880 to 6,030 s each on 16 vCPUs (AMD EPYC, Intel Xeon).", "r²SCAN+rVV10 single point on a slab in our DFT code, with a search for lower electronic states, 2 runs (108 to 120 atoms): 403 to 614 s each on 16 vCPUs (AMD EPYC, Intel Xeon).", "optB88-vdW single point on a slab in our DFT code, with a search for lower electronic states, 2 runs (108 to 120 atoms): 111 to 133 s each on 16 vCPUs (AMD EPYC).", "RPBE single point on a slab in our DFT code, with a search for lower electronic states, 2 runs (108 to 120 atoms): 74 to 215 s each on 16 vCPUs (AMD EPYC).", "rev-vdW-DF2 force constants of an adsorbate by finite differences in our DFT code, 2 runs (120 atoms): 1,480 to 1,759 s each on 16 vCPUs (AMD EPYC, Intel Xeon)."]}